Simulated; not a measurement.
{"film": "Ni2Si", "face": "δ-Ni₂Si(100)", "precursor": "Ni(CH2CHCH2)2", "co_reactants": ["Si3H8"], "about": "A calculated cycle of thermal atomic layer deposition (ALD), in growth on one face of the film itself, so it says nothing of nucleation on another material. Its values are calculated, and use a measurement only where they say so. The precursor and the process may never have been tried, and volatility wasn't calculated. * marks an adsorbed species, (g) a gas and (s) a solid. Formulas show which atoms are joined, and no multiple bonds.", "caveat": "In rev-vdW-DF2's tests of this slab with Cl, CO and an adatom, a finer k-mesh than the energies' moved an energy of adsorption by up to 0.007 eV (0.5%), a wider cell (where the site was the same) by 0.009 eV (0.7%), and more held layers by 0.07 eV (5.0%), where the percentages are of those energies' mean size. The film is taken to be this form of the crystal, though it may grow in another, or be amorphous.", "series": ["Thermal ALD on δ-Ni₂Si(100) with Si3H8, in which the metal's precursor changes", "Thermal ALD on δ-Ni₂Si(100) from Ni(CH2CHCH2)2, in which the co-reactant changes", "Thermal ALD from Ni(CH2CHCH2)2 and Si3H8, in which the film or its face changes"], "conditions": "Ni(CH2CHCH2)2 at 10 Pa for 2 s, then Si3H8 at 100 Pa for 10 s, each followed by 5 s in vacuum.", "method": {"slab": "The slab was cut from the crystal at rev-vdW-DF2's lattice (a = 5.016, b = 3.715, c = 7.040 Å), and is 6.9 Å thick, with its lowest 44% of atoms held and Ni outermost. In rev-vdW-DF2 it had the lowest surface energy, by only 1 to 3%, of 57 endings of 9 low-index faces that aren't polar, each in its smallest cell, at chemical potentials midway between those of the film's equilibria with its two neighbouring solids.", "dft": "Plane-wave PAW DFT in our DFT code. Each adsorbed fragment and each step was calculated alone on a slab about 11 to 14 Å wide. Learned potentials proposed poses and paths, and rev-vdW-DF2 gave the structures and the adsorbates' harmonic vibrations. r²SCAN+rVV10, optB88-vdW and RPBE are single points on those. optB88-vdW is close kin to rev-vdW-DF2, so their agreement shows little. RPBE has no dispersion, and can leave a molecule unbound on those structures, which acts as a false barrier to its landing, so its kinetics means little for bulky precursors.", "network": "The steps were listed by rule: the loss of each ligand, the scissions of small fragments, chosen transfers of H and of ligands, and the ways to volatile products. A step outside that list may be faster. A metal complex or silane that any of our cycles doses is taken only in the pose in which it lands, even where a step makes it on the face. Some have a form that is lower by 0.2 to about 2 eV, so such a step can be far too slow. A larger ligand breaks down only by the one or two routes that a rough search with the learned potential PET-MAD found easiest, and takes H in one order. That choice matters: for one Ru precursor, adding other cycles' carbon fragments cut the growth 7 to 600 times, and the precursor's own deposition thousands of times.", "rates": "Harmonic transition-state theory, on the adsorbates' own modes less a saddle's lowest, with those under 50 cm⁻¹ raised to that, and ideal gases with their full entropy. There's no tunnelling, and equivalent paths count once. Diffusion and a molecule's landing in its adsorbed state are assumed to have no barrier. An atom joins or leaves a solid, with no barrier, as a bare adatom. On a flat face a lone one usually lies well above the solid, so the last ligand may leave more easily at a real step or island. A metal atom can also do so with one of the face's O, as at a kink, and in a further run with one halogen. Either can give etching, which may or may not be real. Where DFT's layers of a compound film's own elements, or of Al or Zn, gather into islands, atoms also pass straight between those and the solids, which can speed etching as well as growth, though a step's values are a lone adatom's. Other atoms first have to leave theirs.", "simulation": "Our own mean-field rate equations, with 15 sites a nm² and nothing fitted to measurements, ran from the clean face for up to 100 cycles. Residues can go on building up for thousands, so even a growth that isn't marked as still changing may later fall, or stop. By-products never return, one with a metal, Si or B but no C or H leaves no faster than its vapour pressure in that functional allows (where it isn't also a reactant, and the calculated solids and 100 Pa of O2 can make it up; RPBE's is often many powers of ten above the others', and can give false etching), and the face keeps its structure. In a cycle, residues stay on top and block the face, and a solid that their chemical potentials favour is only noted. The precursor was also run by itself, on the steps that all its cycles on this face share, and once more with its metal's carbides, nitrides, oxides and phosphides free to grow and one atomic layer of the film within reach. Any carbon of its own can also become graphite, with no barrier, in a third such run, and in no other. In those three its own O, and its N except on a nitride, are crowded as its other fragments are. No other solid has a surface of its own, so the model can miss the growth of an oxide that ends a real window. The cycles ended sooner only where they repeated exactly, or were very slow to integrate. Any others are marked as still changing if their deposit varied by over 5% plus 0.005 atoms a nm² in the last 30, unless they swing. A swing's mean can depend on the time steps. The metal and each calculated compound of the film's two elements can grow, with no barrier to nucleation or to mixing, though a bare metal atom reaches a compound only through its pure solid, and one atomic layer of the earlier film can react in each cycle, or in the whole of a reactant's run by itself. Many windows rest on that depth. Si or B that nothing takes up stays adsorbed, so its dose limits itself by assumption. Bare foreign adatoms that are under 1e-20 a site name no solid, unless the face also holds islands of them, or bare carbon chains.", "crowding": "A fragment's binding weakens as in DFT's layers of it, or of one with the same two or more atoms other than H, and steeply beyond the densest, which a small cell can make too sharp for a large ligand. Any other, and NH3, is raised by the layer's spreading pressure times its van der Waals footprint, and if it's volatile by at most its binding. Any attraction in DFT's layers is left out, unless single atoms gather into islands. A gas with a calculated vapour pressure counts as volatile above 1e-4 Pa, a sharp switch that can itself start or stop the growth. Only this cycle's own layers lend their curves, so another cycle on this face may crowd the same fragment differently. A molecule that may lie on top of the layer takes almost no room, so one that evaporates slowly can pile up past a layer. A metal complex's saddle is raised as its reactants are, and any other by the mean of its two sides. There are no hydrogen bonds between unlike species, so NH3 and H2O are hindered too much. In 5678 of our rev-vdW-DF2 calculations of a fragment or a saddle in a layer of another, made after this rule was chosen, the mean rise was 0.52 eV, and 0.80 eV by this rule, whose mean error was 0.50 eV (77% of the rises' mean size). 40% of those layers were of O, CO, Cl or F, and 75% on pure metals. A full layer can jam, since a step's products need their whole size in it, which can give a false lack of growth. Growth can be very sensitive to those sizes: making one residue 7% smaller cut one cycle's a hundredfold, and giving fragments that differ only in H their own sizes, in place of one, moved some onsets by over 200 K, in several functionals alike. The model also assumes that H crowds only H, that bare metal atoms crowd only each other, that a co-reactant's own O, N, halogen, Si, B, Al or Zn species crowd only each other (but for O beside a halide or oxide precursor), and that all the rest crowd each other. In DFT's layers those groups do crowd each other. The assumption stands in for a real layer's defects and for reactions on top of it, so the groups' amounts can add up to more than a real face holds. One further run has a single group. Where a layer was calculated in two cells, and its lone fragment binds more strongly in the wider one than in the narrower, that gain is left out, as is any smaller repulsion."}, "checks_against_measurements": ["This model missed our pass mark against published processes (70% of each outcome right, and temperatures within 50 K, better than guessing their median and 75% in order). So did an earlier version, whose cases guided its changes. It ran at its own doses, on flat faces, and is fitted to no case, but wasn't built blind to any. Growth counted, self-limited or not, at any temperature that the paper tried, unless one foreign solid stayed favoured. The figures are rev-vdW-DF2's. Its new cases are too few for a pass. Of 6 processes that grew the metal, it grew it in 3, but all of those are just old cases with one more dose. In 6 that grew an oxide or a nitride, it grew no metal, but nothing else either. For 7 precursors, its temperatures of decomposition were a mean 219 K from the published ones (42% of the absolute temperature; +162 K with its sign), or 120 K (23%; +40 K) if their carbon can become graphite, against 85 K for guessing their median. Many of the published ones are only upper bounds, and one is disputed. On the old cases, which are no test of the changes, it grew the metal in 19 of the 24 that did (RPBE in 4, and rev-vdW-DF2 in 2 if every adsorbate crowds every other), and wrongly in 3 of the 11 that didn't. It was off by 78 K (16%; +58 K) in 18 lowest reported temperatures of growth, against 47 K for guessing, and by 267 K (50%; +255 K) in 8 of decomposition, or 126 K (24%; +37 K) with graphite, against 86 K. Temperatures outside 50 to 650 °C count as those ends, and without graphite 9 of the 15 precursors didn't decompose below 650 °C. Most of the processes that grew the metal burn the ligands of Ru, Rh or Ir, and none confirms the model's growth from a chloride, or of a silicide or an aluminide.", "Against the tabulated enthalpies of 26 whole reactions of 12 precursors (halides, carbonyls and RuO₄), for each molecule of precursor, the mean absolute error was 1.57 eV (47% of the mean size) in rev-vdW-DF2, 1.59 (47%) in r²SCAN+rVV10, 1.94 (57%) in optB88-vdW and 1.76 (52%) in RPBE. Every one was too far uphill in every method, so the methods' spread doesn't show this error. VASP repeated three of them in all but RPBE, and was a further 0.05 to 0.36 eV uphill (2% to 13% of the error). In rev-vdW-DF2, 93 differences between them of over 0.3 eV (5.1 on average) were 15% off, and 95% had the right sign. So rev-vdW-DF2 missed our pass mark (0.5 eV and 15%). For 3 that burn two precursors' ligands, the mean absolute error was 5.53 eV (8.9% of the mean size) in rev-vdW-DF2, 4.46 (7.1%) in r²SCAN+rVV10, 5.67 (9.1%) in optB88-vdW and 4.88 (7.8%) in RPBE. So rev-vdW-DF2 missed our pass mark (the same).", "Against 15 barriers of small molecules on Ru, Rh, Ir and NiAl, derived from measurements (three are those of functionals that match molecular beams, one of them RPBE), the mean absolute error was 0.41 eV (46% of the mean size) in rev-vdW-DF2, 0.50 (55%) in r²SCAN+rVV10, 0.35 (39%) in optB88-vdW and 0.16 (18%) in RPBE. On average rev-vdW-DF2 put the 7 from the gas 0.56 eV (77%) too low, the 5 splittings on the surface 0.29 eV (31%) too low and the 3 recombinations 0.28 eV (22%) too high. In rev-vdW-DF2, 29 differences between them of over 0.2 eV (0.87 on average) were 58% off, and 86% had the right sign. So rev-vdW-DF2 missed our pass mark (0.2 eV and 25%, with differences under 50% off and 85% right in sign). RPBE met it. Trends between faces are barely tested. No measured case had a halogen, a precursor or a large ligand, or was on Mo or a silicide.", "Against 9 binding energies of H, O and small molecules on Ru, Rh and Ir, derived from measurements, the mean absolute error was 0.33 eV (29% of the mean size) in rev-vdW-DF2, 0.49 (43%) in r²SCAN+rVV10, 0.33 (29%) in optB88-vdW and 0.29 (25%) in RPBE. In rev-vdW-DF2, all of them were too strong. RPBE's error is mostly that of NH₃ and two alkanes, which it binds too weakly or not at all. In rev-vdW-DF2, 7 differences between them of over 0.2 eV (0.61 on average) were 25% off, and 100% had the right sign. So rev-vdW-DF2 missed our pass mark (0.2 eV and 25%, with differences under 50% off and 85% right in sign). Trends between faces are barely tested. No measured case had a halogen, a precursor or a large ligand, or was on Mo or a compound."], "this_network": {"fragments": 45, "steps": {"with a saddle": 64, "with no saddle on their lowest proposed path": 1, "with an estimated top": 2}, "layers": 11}, "how_steps_are_given": "Each functional's list is the reaction energy and the barrier (electronic, in eV), and log10 of the rate constant per second at 200, 300 and 400 °C. All are for the bare face, and count from reactants that lie apart, so crowding changes them. A rate is the constant times each reactant's coverage, and a landing's is for one site at its dose's pressure. The bonds and the prefactor are rev-vdW-DF2's, and the prefactor goes with the electronic barrier at 300 °C. The lists of fastest steps rank only scissions, chosen transfers and desorption, and not additions or most other reverse steps, which may be faster.", "cycle": {"simulation": "rev-vdW-DF2's at 125 °C", "outcome": "self-limited growth, off the film's composition, with solid C favoured", "its last cycle's balance for each Ni atom, to two figures, without traces but with side reactions, which an endless supply of gas can make huge": "Ni(CH2CHCH2)2(g) + 0.67 Si3H8(g) → NiSi2(s) + 1.5 CH3CHCH2(g) + 0.43 CH2CCH2(g) + 2.1 H2(g)", "route": "One closed route along that cycle's net flows, for one unit of NiSi2. Others run beside it, so its net reaction needn't be the balance.", "net": {"reaction": "Ni(CH2CHCH2)2(g) + 2/3 Si3H8(g) → NiSi2(s) + 2 CH3CHCH2(g) + 5/3 H2(g)", "electronic energy, and free energy at 200, 300 and 400 °C with each gas at 1 bar, in eV": {"rev-vdW-DF2": [-3.19, -4.23, -4.46, -4.69], "r²SCAN+rVV10": [-3.29, -4.33, -4.56, -4.79], "optB88-vdW": [-2.91, -3.95, -4.18, -4.41], "RPBE": [-2.77, -3.81, -4.04, -4.27]}, "agreement": "The functionals agree on the sign at 300 °C, where they differ by up to 0.52 eV, or 12% of its mean size.", "by_other_methods": {"about": "Enthalpy at 298 K, partly from measurement. The gases and the solid's free atoms are in each method, in Gaussians, with rev-vdW-DF2's vibrations. The atoms condense by their elements' measured enthalpies of sublimation (CRC Handbook, 2000), and a compound forms from its elements in rev-vdW-DF2. It has no spin–orbit coupling, whose lowering of a heavy atom would put deposition further downhill. No rate or simulation uses it. Against the tabulated enthalpies of 12 reductions of gaseous halides and oxides by H₂, the mean absolute error was 0.46 eV (20% of the mean size) in ωB97M-V, 0.55 (23%) in ωB97M(2) and 0.35 (15%) in CCSD(T). So ωB97M-V missed our pass mark (0.5 eV and 15%). On the 26 reactions by which the slabs' methods were checked, the mean absolute error was 0.72 eV (21% of the mean size) in ωB97M-V, 0.85 (25%) in ωB97M(2) and 0.32 (9.4%) in CCSD(T). On the 3 that burn ligands, the mean absolute error was 1.68 eV (2.7% of the mean size) in ωB97M-V, 1.68 (2.7%) in ωB97M(2) and 0.32 (2.1%) in CCSD(T) (on the 1 that gave a value). No scored case had Rh or Ir. The double hybrid ωB97M(2) can break down on Ni and Co complexes: it gives 4.0 eV for Ni(CO)4 → Ni + 4 CO, over twice CCSD(T)'s 1.9. No scored case had Co.", "enthalpy_at_25_°C_eV": {"CCSD(T)": -3.19, "ωB97M-V": -3.86, "ωB97M(2)": -2.15}}}, "doses": [{"dose": "Ni(CH2CHCH2)2", "sum": "Ni(CH2CHCH2)2(g) + Si* → NiSi(s) + CH3CHCH2(g) + CH2CHCH*", "steps": [{"step": "Ni(CH2CHCH2)2(g) → Ni(CH2CHCH2)2*", "rev-vdW-DF2": [-3.05, 0.0, 3.8, 3.8, 3.8], "r²SCAN+rVV10": [-3.36, 0.0, 3.8, 3.8, 3.8], "optB88-vdW": [-2.93, 0.0, 3.8, 3.8, 3.8], "RPBE": [-1.37, 0.0, 3.8, 3.8, 3.8]}, {"step": "Ni(CH2CHCH2)2* → Ni(CH2CHCH2)* + CH2CHCH2*", "rev-vdW-DF2": [-0.34, 0.34, 9.6, 10.2, 10.6], "r²SCAN+rVV10": [-0.39, 0.33, 9.6, 10.2, 10.7], "optB88-vdW": [-0.33, 0.35, 9.4, 10.1, 10.5], "RPBE": [-0.48, 0.32, 9.8, 10.4, 10.8], "bonds_at_the_saddle": "Ni–C 2.66 Å", "log10_prefactor": 13.1}, {"step": "Ni(CH2CHCH2)* → Ni* + CH2CHCH2*", "rev-vdW-DF2": [0.02, 0.28, 10.0, 10.5, 10.9], "r²SCAN+rVV10": [0.21, 0.4, 8.8, 9.5, 10.0], "optB88-vdW": [-0.09, 0.2, 10.9, 11.3, 11.5], "RPBE": [-0.12, 0.23, 10.6, 11.0, 11.3], "bonds_at_the_saddle": "Ni–C 2.62 Å", "log10_prefactor": 13.0}, {"step": "CH2CHCH2* → CH2CHCH* + H*", "rev-vdW-DF2": [0.63, 0.92, 4.5, 5.9, 7.0], "r²SCAN+rVV10": [0.54, 0.92, 4.5, 5.9, 7.0], "optB88-vdW": [0.7, 0.98, 3.8, 5.3, 6.5], "RPBE": [0.73, 1.1, 2.5, 4.3, 5.6], "bonds_at_the_saddle": "C–H 1.99 Å", "log10_prefactor": 14.0}, {"step": "CH2CHCH2* + H* → CH3CHCH2*", "rev-vdW-DF2": [-0.22, 0.45, 8.0, 8.8, 9.4], "r²SCAN+rVV10": [-0.21, 0.44, 8.2, 9.0, 9.6], "optB88-vdW": [-0.3, 0.48, 7.7, 8.6, 9.2], "RPBE": [-0.34, 0.48, 7.7, 8.6, 9.2], "bonds_at_the_saddle": "C–H 1.58 Å", "log10_prefactor": 12.8}, {"step": "CH3CHCH2* → CH3CHCH2(g)", "rev-vdW-DF2": [1.38, 1.38, 3.0, 5.4, 7.0], "r²SCAN+rVV10": [1.55, 1.55, 1.2, 3.9, 5.8], "optB88-vdW": [1.37, 1.37, 3.1, 5.5, 7.1], "RPBE": [0.62, 0.62, 11.1, 12.1, 12.7], "log10_prefactor": 17.5}, {"step": "Ni* → Ni(s)", "reaction_energy_eV": {"rev-vdW-DF2": -0.06, "r²SCAN+rVV10": -0.2, "optB88-vdW": -0.02, "RPBE": 0.08}}, {"step": "1/2 Ni(s) + Si* → 1/2 NiSi2(s)", "times": "2", "reaction_energy_eV": {"rev-vdW-DF2": -0.05, "r²SCAN+rVV10": -0.16, "optB88-vdW": -0.03, "RPBE": 0.04}}, {"step": "NiSi2(s) → NiSi(s) + Si*", "reaction_energy_eV": {"rev-vdW-DF2": -0.44, "r²SCAN+rVV10": -0.28, "optB88-vdW": -0.45, "RPBE": -0.49}}]}, {"dose": "Si3H8", "sum": "NiSi(s) + 2/3 Si3H8(g) + CH2CHCH* → NiSi2(s) + CH3CHCH2(g) + 5/3 H2(g) + Si*", "steps": [{"step": "Si3H8(g) → Si3H8*", "times": "2/3", "rev-vdW-DF2": [-3.5, 0.0, 4.9, 4.9, 4.8], "r²SCAN+rVV10": [-3.94, 0.0, 4.9, 4.9, 4.8], "optB88-vdW": [-3.22, 0.0, 4.9, 4.9, 4.8], "RPBE": [-2.22, 0.0, 4.9, 4.9, 4.8]}, {"step": "Si3H8* → SiH3SiH2SiH2* + H*, with no saddle by assumption", "times": "2/3", "note": "Many starts of Si3H8* fell apart as they relaxed on the learned potential PET-MAD, so the simulation lets it split and rejoin with no saddle, beside any path that has one. DFT didn't test that.", "reaction_energy_eV": {"rev-vdW-DF2": -0.68, "r²SCAN+rVV10": -0.74, "optB88-vdW": -0.48, "RPBE": -0.65}}, {"step": "SiH3SiH2SiH2* → SiH2SiH2* + SiH3*", "times": "2/3", "rev-vdW-DF2": [-0.64, 0.18, 10.9, 11.2, 11.4], "r²SCAN+rVV10": [-0.84, 0.11, 11.6, 11.8, 11.9], "optB88-vdW": [-0.59, 0.23, 10.3, 10.7, 11.0], "RPBE": [-0.49, 0.28, 9.8, 10.3, 10.6], "bonds_at_the_saddle": "Si–Si 3.46 Å", "log10_prefactor": 12.7}, {"step": "SiH2SiH2* → 2 SiH2*", "times": "2/3", "rev-vdW-DF2": [0.06, 0.53, 7.5, 8.4, 9.1], "r²SCAN+rVV10": [-0.06, 0.48, 7.9, 8.8, 9.4], "optB88-vdW": [0.18, 0.58, 7.0, 8.0, 8.8], "RPBE": [0.16, 0.58, 7.0, 8.0, 8.8], "bonds_at_the_saddle": "Si–Si 2.90 Å", "log10_prefactor": 13.1}, {"step": "SiH3* → SiH2* + H*", "times": "2/3", "rev-vdW-DF2": [0.37, 0.37, 9.9, 10.5, 11.0], "r²SCAN+rVV10": [0.43, 0.43, 9.4, 10.1, 10.7], "optB88-vdW": [0.39, 0.41, 9.6, 10.3, 10.8], "RPBE": [0.35, 0.37, 9.9, 10.5, 11.0], "bonds_at_the_saddle": "Si–H 2.37 Å", "log10_prefactor": 13.8}, {"step": "SiH2* → SiH* + H*", "times": "2", "rev-vdW-DF2": [0.03, 0.34, 10.3, 10.8, 11.2], "r²SCAN+rVV10": [0.02, 0.41, 9.5, 10.2, 10.7], "optB88-vdW": [0.06, 0.37, 9.9, 10.5, 10.9], "RPBE": [-0.06, 0.3, 10.6, 11.1, 11.5], "bonds_at_the_saddle": "Si–H 2.30 Å", "log10_prefactor": 13.8}, {"step": "SiH* → Si* + H*", "times": "2", "rev-vdW-DF2": [-0.02, 0.22, 11.4, 11.7, 12.0], "r²SCAN+rVV10": [0.17, 0.29, 10.7, 11.1, 11.5], "optB88-vdW": [0.01, 0.29, 10.7, 11.2, 11.5], "RPBE": [-0.05, 0.37, 9.9, 10.5, 10.9], "bonds_at_the_saddle": "Si–H 1.91 Å", "log10_prefactor": 13.7}, {"step": "CH2CHCH* + H* → CH2CHCH2*", "rev-vdW-DF2": [-0.63, 0.29, 10.4, 11.0, 11.3], "r²SCAN+rVV10": [-0.54, 0.37, 9.5, 10.2, 10.7], "optB88-vdW": [-0.7, 0.28, 10.5, 11.0, 11.3], "RPBE": [-0.73, 0.37, 9.6, 10.3, 10.7], "bonds_at_the_saddle": "C–H 1.99 Å", "log10_prefactor": 13.5}, {"step": "CH2CHCH2* + H* → CH3CHCH2*", "values": "as above"}, {"step": "CH3CHCH2* → CH3CHCH2(g)", "values": "as above"}, {"step": "NiSi(s) + Si* → NiSi2(s)", "reaction_energy_eV": {"rev-vdW-DF2": 0.44, "r²SCAN+rVV10": 0.28, "optB88-vdW": 0.45, "RPBE": 0.49}}, {"step": "2 H* → H2*", "times": "5/3", "rev-vdW-DF2": [-0.04, 0.4, 9.3, 10.1, 10.7], "r²SCAN+rVV10": [-0.05, 0.37, 9.7, 10.4, 10.9], "optB88-vdW": [-0.09, 0.4, 9.4, 10.2, 10.7], "RPBE": [-0.01, 0.47, 8.7, 9.6, 10.2], "bonds_at_the_saddle": "H–H 1.59 Å", "log10_prefactor": 13.7}, {"step": "H2* → H2(g)", "times": "5/3", "rev-vdW-DF2": [0.58, 0.58, 9.0, 9.9, 10.6], "r²SCAN+rVV10": [0.73, 0.73, 7.4, 8.6, 9.5], "optB88-vdW": [0.52, 0.52, 9.7, 10.5, 11.1], "RPBE": [0.37, 0.37, 11.2, 11.7, 12.1], "log10_prefactor": 15.0}]}]}, "competing_reactions": {"fastest_steps_of_each_reactant_and_ligand": {"Ni(CH2CHCH2)2*": [{"step": "Ni(CH2CHCH2)2* → Ni(CH2CHCH2)* + CH2CHCH2*", "values": "as above"}, {"step": "Ni(CH2CHCH2)2* → Ni(CH2CHCH2)(CH2CHCH)* + H*", "rev-vdW-DF2": [0.28, 0.75, 6.2, 7.4, 8.2], "r²SCAN+rVV10": [0.25, 0.75, 6.2, 7.4, 8.2], "optB88-vdW": [0.36, 0.83, 5.4, 6.7, 7.7], "RPBE": [0.33, 0.82, 5.5, 6.8, 7.7], "bonds_at_the_saddle": "C–H 1.81 Å", "log10_prefactor": 14.0}, {"step": "Ni(CH2CHCH2)2* + H* → Ni(CH2CHCH2)* + CH3CHCH2*", "rev-vdW-DF2": [-0.56, 0.81, 4.2, 5.7, 6.8], "r²SCAN+rVV10": [-0.59, 0.91, 3.2, 4.8, 6.0], "optB88-vdW": [-0.64, 0.78, 4.5, 6.0, 7.0], "RPBE": [-0.82, 0.84, 3.8, 5.4, 6.5], "bonds_at_the_saddle": "Ni–C 2.14 Å, C–H 1.65 Å", "log10_prefactor": 12.8}, {"step": "Ni(CH2CHCH2)2* → Ni(CH2CHCH2)2(g)", "rev-vdW-DF2": [3.05, 3.05, -14.1, -8.5, -4.6], "r²SCAN+rVV10": [3.36, 3.36, -17.5, -11.3, -7.0], "optB88-vdW": [2.93, 2.93, -12.8, -7.4, -3.7], "RPBE": [1.37, 1.37, 3.8, 6.3, 8.0], "log10_prefactor": 18.3}], "Si3H8*": [{"step": "Si3H8* → SiH3SiH2* + SiH3*", "note": "Its lowest proposed path had no saddle. Any further barrier is the height of a pose on that path over the lowest one.", "rev-vdW-DF2": [-1.29, 0.0, 13.0, 13.1, 13.1], "r²SCAN+rVV10": [-1.56, 0.0, 13.0, 13.1, 13.1], "optB88-vdW": [-1.07, 0.0, 13.0, 13.1, 13.1], "RPBE": [-1.13, 0.0, 13.0, 13.1, 13.1], "log10_prefactor": 13.1}, {"step": "Si3H8* → SiH3SiH2SiH2* + H*", "rev-vdW-DF2": [-0.68, 0.02, 13.0, 13.1, 13.1], "r²SCAN+rVV10": [-0.74, 0.02, 13.0, 13.1, 13.1], "optB88-vdW": [-0.48, 0.03, 12.9, 13.0, 13.0], "RPBE": [-0.65, 0.03, 13.0, 13.0, 13.0], "bonds_at_the_saddle": "Si–H 2.10 Å", "log10_prefactor": 13.3}, {"step": "Si3H8* → SiH3SiHSiH3* + H*", "rev-vdW-DF2": [-0.78, 0.49, 8.8, 9.7, 10.3], "r²SCAN+rVV10": [-0.99, 0.52, 8.5, 9.4, 10.1], "optB88-vdW": [-0.46, 0.48, 8.9, 9.8, 10.4], "RPBE": [-0.66, 0.29, 10.9, 11.4, 11.8], "bonds_at_the_saddle": "Si–H 2.59 Å", "log10_prefactor": 14.0}, {"step": "Si3H8* → Si3H8(g)", "rev-vdW-DF2": [3.5, 3.5, -18.2, -11.7, -7.2], "r²SCAN+rVV10": [3.94, 3.94, -22.9, -15.6, -10.5], "optB88-vdW": [3.22, 3.22, -15.2, -9.2, -5.1], "RPBE": [2.22, 2.22, -4.6, -0.5, 2.4], "log10_prefactor": 19.0}], "CH2CHCH2*": [{"step": "CH2CHCH2* → CH2CHCH* + H*", "values": "as above"}, {"step": "CH2CHCH2* → CH2CCH2* + H*", "rev-vdW-DF2": [0.74, 1.2, 1.6, 3.5, 4.9], "r²SCAN+rVV10": [0.72, 1.16, 2.0, 3.9, 5.2], "optB88-vdW": [0.85, 1.36, -0.1, 2.1, 3.7], "RPBE": [0.84, 1.43, -0.9, 1.5, 3.1], "bonds_at_the_saddle": "C–H 1.89 Å", "log10_prefactor": 14.1}, {"step": "CH2CHCH2* → CH2CH* + CH2*", "rev-vdW-DF2": [0.84, 1.21, 0.1, 2.2, 3.8], "r²SCAN+rVV10": [0.72, 1.18, 0.4, 2.5, 4.0], "optB88-vdW": [0.83, 1.28, -0.6, 1.6, 3.3], "RPBE": [0.9, 1.32, -1.1, 1.3, 2.9], "bonds_at_the_saddle": "C–C 2.10 Å", "log10_prefactor": 12.9}]}, "the_precursor_alone": {"about": "One dose and purge of the precursor on the clean face at 400 °C, in rev-vdW-DF2's simulation.", "gases_given_off_less_taken_up_per_nm2": {"CH2CCH2(g)": 200000, "Ni(CH2CHCH2)2(g)": -170000, "CH3CHCH2(g)": 150000, "H2(g)": 25000, "C2H2(g)": 520, "C2H4(g)": 26, "CH4(g)": 13}, "left_on_each_nm2": {"Ni*": 3.9, "C2*": 3.6}, "one_of_its_routes": "Ni(CH2CHCH2)2(g) → Ni(s) + CH3CHCH2(g) + CH2CCH2(g)", "steps": [{"step": "Ni(CH2CHCH2)2(g) → Ni(CH2CHCH2)2*", "values": "as above"}, {"step": "Ni(CH2CHCH2)2* → Ni(CH2CHCH2)* + CH2CHCH2*", "values": "as above"}, {"step": "CH2CHCH2* → CH2CCH2* + H*", "values": "as above"}, {"step": "Ni(CH2CHCH2)* + H* → Ni* + CH3CHCH2*", "note": "Its top is the highest of several saddles.", "rev-vdW-DF2": [-0.2, 0.44, 8.1, 9.0, 9.6], "r²SCAN+rVV10": [0.0, 0.43, 8.3, 9.1, 9.7], "optB88-vdW": [-0.39, 0.49, 7.7, 8.6, 9.2], "RPBE": [-0.45, 0.47, 7.8, 8.7, 9.3], "bonds_at_the_saddle": "Ni–C 2.01 Å, C–H 1.52 Å", "log10_prefactor": 12.9}, {"step": "CH3CHCH2* → CH3CHCH2(g)", "values": "as above"}, {"step": "CH2CCH2* → CH2CCH2(g)", "rev-vdW-DF2": [1.75, 1.75, -0.7, 2.4, 4.6], "r²SCAN+rVV10": [1.97, 1.97, -3.0, 0.5, 2.9], "optB88-vdW": [1.63, 1.63, 0.6, 3.5, 5.5], "RPBE": [0.88, 0.88, 8.6, 10.1, 11.1], "log10_prefactor": 17.8}, {"step": "Ni* → Ni(s)", "values": "as above"}]}, "by_thermodynamics": {"about": "Each reactant's most favourable overall reaction by itself or with the film, whatever its rate, among the calculated solids and this network's gases, by rev-vdW-DF2's free energy at 300 °C.", "Ni(CH2CHCH2)2": {"reaction": "12/7 Ni2Si(s) + Ni(CH2CHCH2)2(g) → 1/7 Ni31Si12(s) + 7/2 C(s) + 5/2 CH4(g)", "electronic energy, and free energy at 200, 300 and 400 °C with each gas at 1 bar, in eV": {"rev-vdW-DF2": [-4.05, -4.83, -4.98, -5.12], "r²SCAN+rVV10": [-4.15, -4.93, -5.08, -5.22], "optB88-vdW": [-4.08, -4.86, -5.01, -5.15], "RPBE": [-3.46, -4.24, -4.39, -4.53]}, "agreement": "The functionals agree on the sign at 300 °C, where they differ by up to 0.69 eV, or 14% of its mean size."}, "Si3H8": {"reaction": "3 Ni2Si(s) + Si3H8(g) → 6 NiSi(s) + 4 H2(g)", "electronic energy, and free energy at 200, 300 and 400 °C with each gas at 1 bar, in eV": {"rev-vdW-DF2": [-1.95, -3.32, -3.57, -3.83], "r²SCAN+rVV10": [-1.71, -3.09, -3.33, -3.59], "optB88-vdW": [-1.64, -3.01, -3.25, -3.51], "RPBE": [-1.15, -2.53, -2.77, -3.03]}, "agreement": "The functionals agree on the sign at 300 °C, where they differ by up to 0.80 eV, or 25% of its mean size."}}, "decomposition_in_the_gas": {"method": "Single points in Gaussian bases in our DFT code, on PBE0-D3(BJ) structures, for the single steps that a search with the learned potential OrbMol-v2 found likeliest. Saddles have transition-state theory's rates, and bonds that break without one a ceiling, from rejoining at every collision. The rates are for 10 Pa of the vapour in 100 Pa of N2, and are forward ones alone, so less is lost where the products rejoin. Surfaces, chains and routes of several steps aren't counted, and can be far faster. Against 5 measured rates of silanes' and aluminium alkyls' eliminations at high pressure, the rates were off by a mean factor of 18.1 in ωB97M-V, 19.8 in PBE0-D3(BJ) and 86.0 in r²SCAN-D4. As free-energy barriers, in ωB97M-V, 8 differences between them of over 0.2 eV (0.68 on average) were 29% off, and 100% had the right sign. So ωB97M-V missed our pass mark (tenfold, with differences under 50% off and 85% right in sign). No transition metal's rate was checked, nor the slowing at low pressure. These rates aren't in the simulation.", "Ni(CH2CHCH2)2": {"fastest_at_400_°C": "Ni(CH2CHCH2)2 → Ni + CH2CHCH2CH2CHCH2", "doubts": ["Some of these results are doubtful; see the notes after them."], "log10 of a ceiling on the calculated channels' forward rate per second at 200, 300 and 400 °C": {"ωB97M-V": [-9.1, -4.5, -1.2], "PBE0-D3(BJ)": [-11.0, -6.0, -2.5], "r²SCAN-D4": [-18.6, -11.8, -7.0], "ωB97M(2)": [-25.7, -17.7, -12.1], "CCSD(T)": [-18.4, -12.1, -7.7]}, "notes_on_the_results": {"doubts": ["The fastest channel, Ni(CH2CHCH2)2 → Ni + CH2CHCH2CH2CHCH2, needs a change of spin, so its real rate may be lower by many powers of ten.", "ωB97M-V's energy of Ni(CH2CHCH2)2 → Ni + CH2CHCH2CH2CHCH2 is 84 kJ/mol below CCSD(T)'s 334 (both electronic), so the main value is unsure.", "The energy of Ni(CH2CHCH2)2 → Ni + CH2CHCH2CH2CHCH2 by ωB97M(2) lies 66 kJ/mol outside the other functionals' 250 to 357 (all electronic). Either side may be wrong."]}}, "Si3H8": {"fastest_at_400_°C": "Si3H8 → SiH3SiH + SiH4", "log10 of a ceiling on the calculated channels' forward rate per second at 200, 300 and 400 °C": {"ωB97M-V": [-6.4, -2.3, 0.6], "PBE0-D3(BJ)": [-8.8, -4.2, -1.2], "r²SCAN-D4": [-8.9, -4.2, -1.1], "ωB97M(2)": [-6.9, -2.7, 0.2], "CCSD(T)": [-7.0, -2.7, 0.2]}}}}, "simulated_growth": {"about": "Simulated every 25 °C. Growth is the metal's atoms a nm² in the last cycle, and counts from 0.15. It's unlimited, as in chemical vapour deposition, if it's over 30 or if a dose of the precursor by itself still deposits over a quarter as much after 200 to 1,900 s of it, on the shared steps, which lack any traps or routes that this cycle's add. That deposit may then still be changing, by tenfold or more. What one reactant deposits otherwise is named at about that share, and etching is a net loss of the metal. Such rates assume an endless supply of gas. Self-limited growth needn't be saturated, since the cycle may clear the residues that stop a reactant by itself. A window is where growth is self-limited, the metal's share of the deposit is within 9 at.% of the film's, the precursor doesn't go on depositing with its residues, and no foreign solid is named. One is named only if it's favoured at the end of every dose (in unlimited growth, of the precursor's), among the elements and the incomplete set of compounds, nearly all binary, that were calculated. The face also has to hold over one atom a nm² of each of its foreign elements, even if only in whole ligands, so a solid may be favoured within a window too. Of several, the one that gains most for each of its atoms is named, though another may be more stable. Wherever growth passed those tests as self-limited, up to five cycles were also run with the precursor's dose 100 times as long, and likewise with that of any co-reactant with Al or Zn. The precursor's part of a deposit is its metal, and that co-reactant's is all the rest. Unless that part was then under 4.5 atoms a nm², or under 7.5 times the usual growth, whole runs followed with the dose 10 and 100 times as long, and one that swings gives its mean. A rise from one length to the next is steep if each usual dose's length adds over 0.15 atoms a nm², and over a quarter of the usual growth. Growth doesn't count as self-limited where that part passes 45 atoms a nm² (80 for the precursor on a metal, with a co-reactant of Si or B, or with one of Al or Zn where the precursor alone deposits under 0.15) with or after a steep rise, even if it then levels off. Where the hundredfold dose gave under 45, but over 13.5 and over 22.5 times the usual growth, a dose 1,000 times as long was run too, which counts only if its own rise is steep. All those runs start from the clean face, which a longer dose can poison sooner, so a rise can be missed. The amounts are given up to 400 °C, and not for the further runs. All four functionals put every checked deposition from a halide, a carbonyl or RuO4 too far uphill, by about half of its enthalpy's mean size, so a lack of growth, or etching, may be false even where they agree.", "doubt": "Any metal from the precursor by itself grows at this compound face's rates, though it would soon cover the face, so such growth may be false. As the precursor lands, a ligand already lets go of much of its hold on the metal, so its binding includes that, and its first barriers aren't those of the whole molecule. Whether a search finds such a form is partly chance, and can make similar precursors' binding differ by over 2 eV. The precursor's carbon has no sink in the model's main runs, so any that stays shuts the face, and limits the growth by assumption. A lack of deposition by the precursor alone, or a window's upper end, is therefore no sign that it's stable. In the other limit, if its carbon can also become graphite with no barrier, which may be too easy, the precursor alone first goes on depositing at 125 °C in rev-vdW-DF2. Only bare C atoms and chains become graphite, so any other fragments can jam the face, and delay that by over 100 K. Growth counts as self-limited at 150 °C in optB88-vdW, though it's unlimited at a lower temperature. Only thresholds tell the two apart, so it may still rise in step with the dose. In rev-vdW-DF2 at 175 to 300 °C a dose converts or removes nearly all of the main solid in the one layer within reach, so with a deeper reach it might go on. Near or below the simulated amounts of Si*, DFT's layers rebuild the face or react, so their saturation is unsure, and a real face may go on reacting.", "rev-vdW-DF2": {"outcomes": {"50 to 150 °C": "self-limited growth, off the film's composition, with solid C favoured", "175 °C": "self-limited growth, off the film's composition, with solid C favoured; a dose converts or removes nearly all of the main solid within reach, so the amounts may depend on that assumed depth", "200 to 300 °C": "unlimited growth, off the film's composition, with solid C favoured; a dose converts or removes nearly all of the main solid within reach, so the amounts may depend on that assumed depth", "325 to 650 °C": "unlimited growth, off the film's composition, with solid C favoured"}, "°C": [100, 150, 200, 250, 300, 350, 400], "Ni in a cycle": [2.5, 8.2, 47, 90, 580, 7600, 93000], "Si in a cycle": [5.0, 16, 94, 180, 1200, 15000, 190000], "Ni from the precursor alone, with no sink for its carbon": [0, 0.32, 1.7, 21, 460, 180000, 170000], "the same if its residues can form solids": [0, 0.43, 2.7, 23, 500, 180000, 170000], "Ni from the precursor alone, if its residues can form solids, and its carbon graphite, with no barrier": [0, 1.9, 5.6, 45, 750, 180000, 170000], "atoms a nm² in a cycle with longer doses of Ni(CH2CHCH2)2": {"125 °C": {"times as long": [1, 10, 100], "Ni": [4.3, 11, 43], "Si": [8.7, 22, 86]}}, "C left in broken ligands by its first dose": [8.7, 2.9, 3.9, 4.0, 5.6, 3.9, 7.3]}, "r²SCAN+rVV10": {"outcomes": {"50 to 150 °C": "self-limited growth, off the film's composition, with solid SiC favoured", "175 °C": "growth, off the film's composition, with solid SiC favoured; the deposit rises steeply with a longer dose of Ni(CH2CHCH2)2, to several layers", "200 to 325 °C": "unlimited growth, off the film's composition, with solid C favoured; a dose converts or removes nearly all of the main solid within reach, so the amounts may depend on that assumed depth", "350 to 650 °C": "unlimited growth, off the film's composition, with solid C favoured"}, "°C": [100, 150, 200, 250, 300, 350, 400], "Ni in a cycle": [2.4, 8.3, 41, 91, 400, 3000, 23000], "Si in a cycle": [4.7, 17, 83, 180, 800, 6100, 46000], "Ni from the precursor alone, with no sink for its carbon": [0.0054, 0.42, 0.83, 12, 260, 2900, 23000], "the same if its residues can form solids": [0.0053, 0.43, 0.97, 15, 280, 3200, 25000], "Ni from the precursor alone, if its residues can form solids, and its carbon graphite, with no barrier": [0, 1.8, 7.5, 56, 620, 5600, 170000], "atoms a nm² in a cycle with longer doses of Ni(CH2CHCH2)2": {"175 °C": {"times as long": [1, 10, 100], "Ni": [14, 48, 130], "Si": [28, 96, 250]}}, "C left in broken ligands by its first dose": [9.0, 8.6, 6.1, 5.7, 10, 8.8, 7.0]}, "optB88-vdW": {"outcomes": {"50 to 100 °C": "self-limited growth, off the film's composition, with solid C favoured", "125 °C": "unlimited growth, off the film's composition, with solid C favoured", "150 °C": "self-limited growth, off the film's composition, with solid C favoured", "175 to 200 °C": "growth, off the film's composition, with solid C favoured; the deposit rises steeply with a longer dose of Ni(CH2CHCH2)2, to several layers", "225 to 300 °C": "unlimited growth, off the film's composition, with solid C favoured; a dose converts or removes nearly all of the main solid within reach, so the amounts may depend on that assumed depth", "325 to 650 °C": "unlimited growth, off the film's composition, with solid C favoured"}, "°C": [100, 150, 200, 250, 300, 350, 400], "Ni in a cycle": [2.8, 5.0, 14, 67, 1400, 23000, 170000], "Si in a cycle": [5.5, 10, 29, 130, 2700, 47000, 340000], "Ni from the precursor alone, with no sink for its carbon": [0, 0.13, 0.018, 0.028, 950, 180000, 170000], "Ni from the precursor alone, if its residues can form solids, and its carbon graphite, with no barrier": [0, 2.5, 4.7, 73, 2000, 180000, 170000], "atoms a nm² in a cycle with longer doses of Ni(CH2CHCH2)2": {"150 °C": {"times as long": [1, 10, 100], "Ni": [5.0, 8.9, 41], "Si": [10, 18, 83]}, "175 °C": {"times as long": [1, 10, 100], "Ni": [6.8, 26, 59], "Si": [14, 53, 120]}, "200 °C": {"times as long": [1, 10, 100], "Ni": [14, 54, 160], "Si": [29, 110, 320]}}, "C left in broken ligands by its first dose": [8.6, 1.5, 2.4, 2.5, 6.8, 4.2, 6.0]}, "RPBE": {"outcomes": {"50 to 75 °C": "self-limited growth, off the film's composition", "100 to 400 °C": "unlimited growth, off the film's composition, with solid C favoured", "425 to 600 °C": "unlimited growth, off the film's composition", "625 to 650 °C": "unlimited growth, off the film's composition, with solid C favoured"}, "°C": [100, 150, 200, 250, 300, 350, 400], "Ni in a cycle": [2.7, 3.8, 4.3, 17, 41, 41, 140000], "Si in a cycle": [5.5, 7.7, 8.6, 34, 82, 82, 250000], "Ni from the precursor alone, with no sink for its carbon": [8.0, 230, 4000, 35000, 130000, 170000, 170000], "Ni from the precursor alone, if its residues can form solids, and its carbon graphite, with no barrier": [8.0, 230, 4000, 35000, 130000, 180000, 170000], "C left in broken ligands by its first dose": [6.3, 0.59, 0.0096, 0.04, 0.19, 0.79, 0.3]}, "rev-vdW-DF2, if every adsorbate crowds every other": {"50 to 650 °C": "no growth of Ni2Si"}}, "one_simulated_cycle": {"about": "Cycle 32 of rev-vdW-DF2's simulation at 125 °C, on each nm². Only the largest amounts are given.", "doses": [{"dose": "Ni(CH2CHCH2)2", "gases_given_off_less_taken_up": {"CH3CHCH2(g)": 5.1, "Ni(CH2CHCH2)2(g)": -4.3, "CH2CCH2(g)": 1.9, "C2H2(g)": 0.028}, "left_after_its_purge": {"Si*": 14, "CH2CHCH*": 2.7, "C2*": 1.1, "CH2CHCH2*": 0.33}, "change_in_solids": {"NiSi(s)": 7.0, "NiSi2(s)": -2.6}}, {"dose": "Si3H8", "gases_given_off_less_taken_up": {"H2(g)": 9.1, "Si3H8(g)": -2.9, "CH3CHCH2(g)": 1.6, "C2H4(g)": 0.14}, "left_after_its_purge": {"Si*": 15, "CH2CHCH2*": 1.3, "C2*": 0.75, "CHC*": 0.16, "CH2C*": 0.15}, "change_in_solids": {"NiSi2(s)": 7.0, "NiSi(s)": -7.0}}]}, "simulated_window_up_to_400_°C": {"rev-vdW-DF2": "none", "r²SCAN+rVV10": "none", "optB88-vdW": "none", "RPBE": "none", "agreement": "No functional has one.", "rev-vdW-DF2, if every adsorbate crowds every other": "none", "self-limited growth, without the window's other conditions": {"rev-vdW-DF2": "50 to 175 °C", "r²SCAN+rVV10": "50 to 150 °C", "optB88-vdW": "50 to 100 and 150 °C", "RPBE": "50 to 75 °C"}}}